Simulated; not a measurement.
{"formula": "Mg3HfCo8", "space_group": "R3m", "property": "magnetic ground state among collinear orders", "method": {"name": "r²SCAN", "program": "dft", "known_error": "On metals of V to Ni other than oxides and halides in our tests, it told rightly whether a magnet has a net moment or is an antiferromagnet in 82 of 96, made strong magnets' net moments 14% too large on average, and gave moments to 13 of 22 that have no magnetic order. Its competing phases and elements may have used any of our builds. Put on one zero, their energies agreed within 0.13 meV per atom in nine of ten, but about one magnetic run in fifty ended in another state."}, "notes": ["The moments are spins alone, and a site's is that within a sphere whose radius is about 0.4 of its atom's shortest bond.", "A label such as Mg1 counts that element's sites, in the structure's order.", "The values with spin–orbit coupling rest on a further run, with no atom moved and the spins started along c. All the others leave it out.", "Moments that are too large can reverse the polarisation's sign, as they do in iron.", "r²SCAN puts the magnetic metals Cr, Fe and Co too low in energy beside many of their compounds, so one that has been made can seem unstable, most of all where that element is among its competing phases.", "In our tests r²SCAN made most magnetic metals' net moments too large, a few by over half. A weak moment can be several times too large, and even a large one may not be real."], "caution": "Some of these results are doubtful; see the notes after them.", "structure": {"cell": {"a": 4.847, "c": 23.604}, "sites": [["Mg", "3a", 0, 0, 0], ["Mg", "3a", 0, 0, 0.1232], ["Mg", "3a", 0, 0, 0.4948], ["Hf", "3a", 0, 0, 0.622], ["Co", "3a", 0, 0, 0.3103], ["Co", "3a", 0, 0, 0.8091], ["Co", "9b", 0.1668, 0.8332, 0.8934], ["Co", "9b", 0.1668, 0.8332, 0.3927]], "relaxed_in": "r²SCAN", "starting_structure": "a guess, made by putting other elements into a known structure and scaling its cell"}, "values": {"magnetic_order": "ferromagnetic", "kind_of_order_is_decided_in_this_method": true, "net_moment_μB_per_formula_unit": 12.05, "magnetisation_T": 0.88, "site_moments_μB": {"Mg1": -0.08, "Mg2": -0.11, "Mg3": -0.08, "Hf": -0.35, "Co1": 1.71, "Co2": 1.83, "Co3": 1.74, "Co4": 1.78}, "spin_polarisation_at_fermi_level_percent": -61, "with_spin_orbit": {"sizes_of_spin_moments_μB": {"Hf": 0.36, "Co": {"from": 1.67, "to": 1.79}}, "net_spin_moment_μB_per_formula_unit": 11.56}, "without_it_on_the_same_k_points": {"sizes_of_spin_moments_μB": {"Hf": 0.36, "Co": {"from": 1.67, "to": 1.79}}, "net_spin_moment_μB_per_formula_unit": 11.57}, "list_of_orders": [{"order": "parallel spins", "energy_meV_per_magnetic_atom": 0}, {"order": "spins opposed in none of the Co1–Co4 pairs at 2.40 Å, none of the Co2–Co4 pairs at 2.41 Å, all of the Co1–Co3 pairs at 2.42 Å and none of the Co2–Co3 pairs at 2.43 Å", "energy_meV_per_magnetic_atom": 44}, {"order": "spins opposed in all of the Co1–Co4 pairs at 2.40 Å, none of the Co2–Co4 pairs at 2.41 Å, none of the Co1–Co3 pairs at 2.42 Å and none of the Co2–Co3 pairs at 2.43 Å", "energy_meV_per_magnetic_atom": 46}]}, "ground_state": {"method": "r²SCAN", "program": "dft", "energy_above_hull_meV_per_atom": 12}, "notes_on_the_results": {"notes": ["By their coarse meshes of k-points, the list's energies can be several meV off.", "The polarisation is averaged over about 0.1 eV, and is negative since it favours the minority spin.", "The opposed moments on Hf are too small to count in the order's name, and over 0.5 μB they would make it ferrimagnetic.", "This is the lowest state found from 19 collinear starts. The list's distances and energies, per Co, are from rougher runs with fewer k-points, on the structure relaxed from parallel spins. With the two compared states relaxed and with the full k-points, the best other state of short period (spins opposed in none of the Co1–Co4 pairs at 2.40 Å, none of Co2–Co4 at 2.41 Å, all of Co1–Co3 at 2.42 Å and all of Co2–Co3 at 2.43 Å) lies 71 meV per Co higher. An order that turns over less often, as with two layers up and two down, or unevenly, as with one spin in four, lies closer to parallel spins, at +39 meV per Co with the full k-points, but isn't counted as the best other state. At least one more order whose period is longer than the shortest in its direction lies closer too, and isn't counted either. The list leaves out further states, from +53 up."]}}